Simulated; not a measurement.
{"formula": "Rb3Pa3HfSe8", "space_group": "R-3m", "property": "Bader charges", "method": {"name": "r²SCAN+rVV10, with Bader's analysis of the density", "program": "our DFT code", "known_error": "In our tests on over 100 crystals, our DFT code's and VASP's mean charges of an element differed by 0.01 e in the median, and by about 0.3 e at most, in perchlorates, where our DFT code's match a calculation with all the electrons."}, "notes": ["Sites are numbered by element in the order of the structure's list, and are given only where an element's atoms differ by 0.05 e or more.", "A Bader charge is not an oxidation state: in a salt it's usually smaller, and in an alloy it also counts how the atoms share the space.", "Our own script averages the atoms' charges, and gives any maximum of the density on a bond between two like atoms of a non-metal or metalloid to those atoms.", "The values leave out spin–orbit coupling.", "The remaining notes are on the crystal's structure and ground state.", "Few compounds of Pa have been made, so a missing competing phase is likelier than usual.", "A partly filled 5f shell has several states in r²SCAN, and a calculation can end in one that is up to 0.1 eV per atom above the lowest, with another gap and another ranking of the magnetic orders.", "r²SCAN puts the filled 5f levels of protactinium too high and the empty ones too low, so the real gap may be much wider than r²SCAN's.", "r²SCAN+rVV10 can choose the wrong magnetic order, or give one to a crystal that really has none."], "caution": "The crystal's structure or ground state is in some doubt; see the notes after the results.", "structure": {"cell": {"a": 8.13, "c": 24.719}, "sites": [["Rb", "9d", 0.5, 0, 0.5], ["Pa", "9e", 0.5, 0, 0], ["Hf", "3a", 0, 0, 0], ["Se", "6c", 0, 0, 0.2634], ["Se", "18h", 0.1564, 0.8436, 0.0647]], "relaxed_in": "r²SCAN+rVV10", "starting_structure": "a calculated one from the Alexandria database"}, "values": {"mean_charges_e": {"Rb": 0.79, "Pa": 1.88, "Hf": 2.0, "Se": -1.25}, "charges_of_unlike_sites_e": {"Se1": -1.3, "Se2": -1.24}, "mean_basin_volumes_Å3": {"Rb": 28.2, "Pa": 22.6, "Hf": 14.1, "Se": 35.8}}, "ground_state": {"method": "r²SCAN+rVV10", "program": "our DFT code", "energy_above_hull_meV_per_atom": 51, "magnetic_order": "antiferromagnetic", "kind_of_order_is_decided_in_this_method": false}, "notes_on_the_results": {"notes": ["The basins leave out 4% of the cell, where the density is under 0.001 electrons per bohr³.", "The remaining notes are on the crystal's structure and ground state.", "The ground state's moments on protactinium are the spins alone, without the orbital moments that spin–orbit coupling brings. The real moments on protactinium, and their order, may be quite different, or they may vanish.", "The magnetic order is undecided, since the lowest states are too close to rank with confidence."]}, "run_times": {"this_property": ["Our DFT code, r²SCAN+rVV10 single point with Bader charges (30 atoms, 100 k-points, spin-polarised): 2.4 min on 16 vCPUs (Intel Xeon)."]}}